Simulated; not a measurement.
{"material": "amorphous SiO₂/largely crystalline HfO₂ with an oxide layer of 50% Be and 50% Ho, at 10.9×10¹⁴ cations/cm²", "family": "thinner and thicker dipole layers between amorphous silica and largely crystalline hafnia", "design": {"dopant": "Ho", "codopant": "Be", "share": 50, "cations": 12}, "added_cations_1e14_per_cm2": {"Be": 5.44, "Ho": 5.44}, "method": "Learned potentials made this structure. NEP89 quenched the two films, and PET-MAD relaxed them, and then, with every mass set to 25 u, melted the middle of the stack at 5000 K, held it at 3200 K for 4.5 ps, cooled it to 1400 K in 9 ps and then to 100 K, and relaxed it. r²SCAN in our DFT code at 500 eV (PAW, Γ point, dipole correction) then relaxed it for up to 12 steps, towards 0.12 eV/Å. Atoms tagged 0 stayed where the potentials put them, and those tagged 2 moved as one body. The undoped stacks' and crystalline oxides' values were calculated beforehand in our DFT code, with the same PAW files. A threshold shift is the vacuum step of a blank, which is the same stack with a layer of HfO₂, less this stack's. The learned potential is poor for open 4f shells, so it melted Y in place of Ho, and only the DFT relaxation tells the two apart. There Ho is trivalent, with its 4f electrons held in the core, so their levels are left out of the gap. The blank's layer has as many cations as this one. What HSE06 adds to the blank is taken from a blank with eight. No cell was tested for whether bonds still join the silica to the hafnia.", "check_against_measurements": "At this dose the method failed its check. With La, Al and Y, mean shifts from the blank were 0.37 V off, where predicting no shift gives 0.29, though the three came out in the measured order. From the stack with no layer, which wasn't the check's zero, they were 0.20 V off. The measured values were interpolated or scaled from other doses, and the other elements and quantities are unchecked at this one. No measured shift was compared for Be. No measured shift was compared for Ho.", "limits": "There is no silicon channel, gate metal or fixed charge, and the layer was put at the interface by hand. The potentials have no explicit long-range electrostatics. PET-MAD's energies favour large dipoles more than r²SCAN's do, so it probably exaggerates differences between layers. The slab's free faces can set its gap. The melt's height is fixed by an assumed volume for each oxide, which the added thickness mostly repeats.", "note": "This is one small glass. Its step scatters from glass to glass by 0.6 to 1.2 V, depending on the layer, so only the mean of many is a prediction. A state's shares are as our DFT code divides it among the atoms, and another division would give other shares.", "caution": "Some of these results are doubtful; see the notes after them.", "zero_of_the_shifts": "The blank only adds HfO₂ to HfO₂, which should shift nothing, yet its vacuum step lies 0.41 ± 0.05 V from that of the stack with no layer, for an unknown cause. So the zero of these shifts is unsure by about that much, and those from the blank were mostly more negative than the measured ones. This layer's mean shift is negative from the blank and positive from the stack with no layer, so the calculation doesn't show which way it moves a threshold.", "threshold_shift_of_all_cells_V": {"mean": -0.375, "standard_error": 0.075, "cells": 128, "mean_from_the_stack_with_no_layer": 0.035}, "r2SCAN": {"vacuum_step_hafnia_less_silica_eV": -0.785, "slab_gap_eV": 3.774, "highest_filled_state_shares": {"O": 0.93, "Si": 0.01, "Hf": 0.01, "Ho": 0.05, "Be": 0.0}, "lowest_empty_state_shares": {"O": 0.45, "Si": 0.0, "Hf": 0.54, "Ho": 0.01, "Be": 0.0}, "threshold_shift_V": 0.224, "largest_force_left_eV_per_angstrom": 0.106, "dopants": {"Be": {"effective_coordination_number": 3.24, "oxygen_bond_angstrom": 1.59, "share_of_its_oxygens_on_Si": 0.19, "share_of_its_oxygens_on_Hf": 0.69}, "Ho": {"effective_coordination_number": 5.29, "oxygen_bond_angstrom": 2.263, "share_of_its_oxygens_on_Si": 0.48, "share_of_its_oxygens_on_Hf": 0.48}}, "Si_O_Si_bridges": 42, "oxygens_on_one_Si": 12, "O_O_bonds": 0}, "structure_from_the_learned_potentials": {"cell_angstrom": [10.5, 10.5, 30.0], "elements": "O O Si Si Si O O O Si O O Si O O Si O Si O Si Si O O O O O Si O Si O O O O Si O Si Si O O Si O O O O Si O O O O O O Si O O Si O O O O O O Si O Si O Si Si O O O Si Si O O O O O O O Hf O O Hf O Hf O Hf Hf O Hf O Hf Hf O O Hf O O O Hf O O O O O O Hf O O Hf O O Hf O O Hf O Hf O Hf O Hf Hf Hf O Hf O Hf O O O Hf O O O O O O O O O Hf O O Hf O Ho O Be O O Be O Be Ho Be O O Ho O O O O O Ho O Ho Be Ho O O Be", "tags": "111000111001100110111010000111100000001000100111101011110011111010111000221111211121221112211211222122211221112111112111122122111212121122111112111111111111111111111111111", "positions_angstrom": [[5.801, 9.47, 11.485], [8.844, 2.179, 10.7], [0.533, 8.028, 10.123], [5.177, 0.056, 7.208], [10.236, 8.836, 7.593], [8.065, 0.122, 8.907], [3.406, 2.097, 13.055], [3.727, 0.304, 10.554], [10.349, 1.607, 14.65], [1.141, 4.42, 7.987], [4.697, 5.555, 6.027], [3.713, 5.45, 11.23], [7.469, 3.658, 12.659], [2.021, 5.082, 5.622], [1.091, 3.98, 6.421], [1.764, 8.661, 10.934], [6.843, 10.23, 12.573], [6.965, 6.523, 7.17], [8.021, 0.828, 10.392], [5.31, 3.722, 9.702], [1.025, 6.639, 9.418], [5.476, 10.496, 8.771], [8.048, 6.818, 9.564], [4.266, 1.364, 6.808], [8.49, 2.088, 7.178], [3.159, 6.142, 6.153], [2.283, 10.496, 5.837], [5.286, 0.041, 10.348], [0.306, 5.326, 13.637], [4.792, 4.168, 11.249], [2.64, 5.548, 12.428], [9.384, 10.019, 6.798], [2.674, 8.983, 6.351], [4.204, 9.258, 6.928], [2.622, 1.268, 6.821], [8.585, 3.684, 6.834], [8.774, 4.814, 8.014], [2.877, 6.382, 7.74], [2.934, 1.519, 9.775], [6.706, 0.15, 6.601], [2.934, 7.616, 5.469], [1.292, 8.655, 7.182], [1.86, 1.908, 10.921], [8.154, 0.487, 7.329], [1.854, 2.555, 6.242], [8.261, 10.316, 11.696], [2.882, 4.82, 9.969], [7.069, 9.051, 13.679], [6.879, 3.543, 10.024], [9.471, 7.399, 7.401], [8.046, 3.563, 11.161], [7.084, 4.106, 6.243], [7.805, 6.752, 12.322], [2.027, 1.496, 12.544], [6.422, 1.167, 10.723], [4.654, 6.999, 19.179], [10.009, 3.853, 5.988], [5.543, 4.683, 8.391], [3.713, 8.477, 12.972], [9.914, 7.506, 11.229], [8.662, 6.432, 11.01], [4.59, 6.719, 10.986], [2.27, 8.861, 12.502], [2.164, 1.002, 8.38], [1.656, 6.15, 13.571], [2.068, 5.464, 8.803], [0.718, 2.072, 13.362], [4.189, 2.548, 9.372], [5.912, 4.765, 16.858], [8.352, 6.4, 8.033], [6.032, 5.204, 6.917], [10.206, 9.215, 9.174], [9.467, 3.312, 22.887], [1.962, 10.172, 22.268], [10.309, 5.174, 20.899], [2.228, 2.929, 18.683], [4.771, 10.126, 18.933], [7.465, 4.758, 20.764], [3.404, 8.573, 22.716], [1.235, 7.775, 13.319], [8.52, 4.165, 16.857], [8.902, 1.832, 19.099], [10.046, 8.656, 24.531], [5.865, 3.633, 21.336], [1.992, 1.578, 24.193], [3.173, 1.536, 22.53], [3.413, 8.563, 18.803], [5.062, 5.612, 21.787], [3.51, 1.369, 19.147], [4.221, 3.354, 22.682], [8.779, 1.393, 22.682], [0.725, 10.426, 20.526], [8.849, 6.927, 14.889], [6.903, 4.728, 23.427], [6.08, 10.412, 21.491], [4.16, 3.636, 15.427], [9.858, 7.006, 22.645], [7.305, 7.719, 24.458], [6.029, 6.592, 23.506], [0.426, 8.498, 16.468], [9.972, 10.147, 22.391], [1.597, 3.528, 22.393], [2.073, 8.624, 24.346], [7.0, 1.993, 21.921], [6.078, 10.265, 15.77], [0.718, 6.899, 24.106], [1.816, 6.788, 22.408], [2.09, 1.662, 20.787], [6.231, 6.723, 20.447], [2.425, 5.123, 20.567], [1.985, 5.003, 24.416], [10.0, 10.208, 16.703], [7.129, 2.736, 18.912], [10.076, 0.069, 18.781], [7.178, 4.682, 18.385], [0.644, 4.99, 16.845], [8.812, 5.216, 22.647], [5.229, 5.383, 13.816], [1.118, 3.579, 20.318], [2.504, 6.106, 14.986], [0.946, 6.809, 20.602], [3.116, 5.149, 22.707], [0.604, 3.361, 24.087], [4.581, 2.098, 17.576], [8.475, 8.516, 23.053], [9.988, 1.396, 24.374], [4.592, 5.864, 15.677], [1.594, 7.183, 18.775], [6.833, 8.708, 20.375], [7.472, 10.309, 23.05], [1.597, 6.888, 16.796], [10.008, 5.186, 24.427], [9.992, 1.654, 20.888], [5.489, 8.364, 22.269], [7.568, 6.915, 22.076], [2.812, 8.291, 20.806], [4.034, 6.739, 23.768], [4.4, 10.497, 22.954], [10.076, 3.489, 18.834], [10.187, 8.491, 20.308], [8.445, 8.798, 19.199], [7.63, 0.287, 19.783], [5.571, 7.546, 15.229], [0.78, 10.246, 23.98], [9.696, 0.058, 14.653], [8.798, 4.941, 14.225], [6.547, 2.36, 15.731], [8.198, 2.651, 16.131], [3.244, 8.02, 16.925], [3.338, 5.358, 17.425], [6.238, 8.893, 15.14], [0.743, 1.51, 16.046], [4.165, 5.511, 18.761], [2.296, 3.476, 16.593], [6.371, 0.998, 14.951], [2.177, 10.292, 19.045], [1.822, 10.386, 12.816], [5.574, 7.35, 12.828], [8.262, 9.288, 17.332], [8.589, 1.413, 17.116], [9.166, 2.706, 14.844], [7.674, 6.705, 18.937], [9.053, 4.848, 10.981], [9.333, 8.321, 13.575], [6.334, 1.02, 13.404], [6.366, 0.67, 17.694], [5.278, 3.169, 16.465], [5.212, 3.218, 13.404], [5.307, 4.61, 19.461], [4.762, 1.599, 20.77], [9.964, 4.268, 17.464]]}, "structure_after_r2SCAN": {"cell_angstrom": [10.5, 10.5, 30.0], "elements": "O O Si Si Si O O O Si O O Si O O Si O Si O Si Si O O O O O Si O Si O O O O Si O Si Si O O Si O O O O Si O O O O O O Si O O Si O O O O O O Si O Si O Si Si O O O Si Si O O O O O O O Hf O O Hf O Hf O Hf Hf O Hf O Hf Hf O O Hf O O O Hf O O O O O O Hf O O Hf O O Hf O O Hf O Hf O Hf O Hf Hf Hf O Hf O Hf O O O Hf O O O O O O O O O Hf O O Hf O Ho O Be O O Be O Be Ho Be O O Ho O O O O O Ho O Ho Be Ho O O Be", "tags": "111000111001100110111010000111100000001000100111101011110011111010111000221111211121221112211211222122211221112111112111122122111212121122111112111111111111111111111111111", "positions_angstrom": [[5.846, 9.452, 11.455], [8.864, 2.182, 10.699], [0.544, 8.033, 10.114], [5.177, 0.056, 7.208], [10.236, 8.836, 7.593], [8.065, 0.122, 8.907], [3.474, 2.112, 12.976], [3.748, 0.298, 10.548], [10.363, 1.604, 14.51], [1.141, 4.42, 7.987], [4.697, 5.555, 6.027], [3.768, 5.453, 11.181], [7.474, 3.708, 12.617], [2.021, 5.082, 5.622], [1.091, 3.98, 6.421], [1.772, 8.689, 10.905], [6.894, 10.213, 12.537], [6.965, 6.523, 7.17], [8.037, 0.835, 10.382], [5.33, 3.704, 9.683], [1.033, 6.634, 9.426], [5.476, 10.496, 8.771], [8.05, 6.828, 9.562], [4.266, 1.364, 6.808], [8.49, 2.088, 7.178], [3.159, 6.142, 6.153], [2.283, 10.496, 5.837], [5.309, 0.037, 10.345], [0.252, 5.376, 13.461], [4.818, 4.148, 11.224], [2.618, 5.594, 12.293], [9.384, 10.019, 6.798], [2.674, 8.983, 6.351], [4.204, 9.258, 6.928], [2.622, 1.268, 6.821], [8.585, 3.684, 6.834], [8.774, 4.814, 8.014], [2.877, 6.382, 7.74], [2.965, 1.511, 9.755], [6.706, 0.15, 6.601], [2.934, 7.616, 5.469], [1.292, 8.655, 7.182], [1.888, 1.917, 10.882], [8.154, 0.487, 7.329], [1.854, 2.555, 6.242], [8.298, 10.302, 11.654], [2.951, 4.817, 9.91], [7.136, 9.038, 13.64], [6.905, 3.533, 9.987], [9.471, 7.399, 7.401], [8.067, 3.572, 11.128], [7.084, 4.106, 6.243], [7.841, 6.729, 12.316], [2.09, 1.509, 12.49], [6.438, 1.173, 10.703], [4.635, 6.983, 18.991], [10.009, 3.853, 5.988], [5.543, 4.683, 8.391], [3.74, 8.438, 12.893], [9.93, 7.508, 11.221], [8.688, 6.426, 10.993], [4.677, 6.698, 10.93], [2.3, 8.875, 12.467], [2.164, 1.002, 8.38], [1.634, 6.151, 13.439], [2.068, 5.464, 8.803], [0.779, 2.103, 13.278], [4.219, 2.528, 9.344], [5.915, 4.786, 16.684], [8.352, 6.4, 8.033], [6.032, 5.204, 6.917], [10.206, 9.215, 9.174], [9.499, 3.297, 22.673], [1.994, 10.158, 22.054], [10.345, 5.163, 20.701], [2.217, 2.889, 18.47], [4.765, 10.1, 18.676], [7.506, 4.745, 20.566], [3.436, 8.558, 22.503], [1.25, 7.796, 13.274], [8.519, 4.157, 16.645], [8.923, 1.831, 18.912], [10.078, 8.642, 24.318], [5.914, 3.62, 21.141], [2.024, 1.563, 23.979], [3.205, 1.522, 22.316], [3.419, 8.537, 18.566], [5.091, 5.607, 21.585], [3.518, 1.338, 18.94], [4.253, 3.34, 22.469], [8.811, 1.379, 22.468], [0.747, 10.413, 20.32], [8.863, 6.907, 14.881], [6.935, 4.714, 23.214], [6.104, 10.4, 21.29], [4.165, 3.639, 15.298], [9.89, 6.992, 22.432], [7.337, 7.705, 24.244], [6.061, 6.578, 23.292], [0.445, 8.512, 16.269], [10.004, 10.133, 22.178], [1.629, 3.514, 22.18], [2.105, 8.61, 24.133], [7.028, 1.98, 21.723], [6.079, 10.271, 15.677], [0.751, 6.884, 23.893], [1.848, 6.774, 22.194], [2.123, 1.644, 20.575], [6.227, 6.729, 20.245], [2.455, 5.107, 20.324], [2.017, 4.989, 24.202], [10.016, 10.212, 16.534], [7.155, 2.744, 18.742], [10.101, 0.074, 18.592], [7.195, 4.692, 18.194], [0.625, 4.966, 16.63], [8.844, 5.202, 22.434], [5.15, 5.421, 13.693], [1.142, 3.564, 20.103], [2.47, 6.024, 14.85], [0.967, 6.808, 20.401], [3.148, 5.134, 22.494], [0.636, 3.346, 23.874], [4.616, 2.114, 17.428], [8.507, 8.501, 22.839], [10.02, 1.381, 24.161], [4.563, 5.91, 15.573], [1.568, 7.199, 18.561], [6.8, 8.712, 20.136], [7.504, 10.295, 22.837], [1.552, 6.868, 16.603], [10.04, 5.172, 24.214], [10.035, 1.657, 20.686], [5.521, 8.35, 22.056], [7.596, 6.917, 21.853], [2.837, 8.277, 20.586], [4.066, 6.725, 23.554], [4.432, 10.482, 22.741], [10.079, 3.496, 18.632], [10.183, 8.475, 20.115], [8.441, 8.781, 18.997], [7.656, 0.279, 19.586], [5.628, 7.542, 15.147], [0.812, 10.231, 23.767], [9.727, 0.049, 14.487], [8.812, 4.94, 14.184], [6.544, 2.377, 15.593], [8.189, 2.634, 15.955], [3.279, 7.896, 16.696], [3.311, 5.308, 17.293], [6.304, 8.89, 15.082], [0.736, 1.517, 15.918], [4.131, 5.479, 18.625], [2.294, 3.485, 16.414], [6.357, 1.0, 14.852], [2.182, 10.258, 18.829], [1.898, 10.406, 12.796], [5.622, 7.357, 12.77], [8.276, 9.282, 17.139], [8.584, 1.408, 16.945], [9.167, 2.683, 14.684], [7.689, 6.705, 18.744], [9.081, 4.847, 10.925], [9.363, 8.271, 13.539], [6.365, 1.014, 13.323], [6.376, 0.711, 17.562], [5.276, 3.189, 16.33], [5.255, 3.242, 13.354], [5.339, 4.617, 19.272], [4.787, 1.555, 20.557], [9.958, 4.24, 17.258]]}, "notes_on_the_results": {"known_limit": "Where our DFT code holds a lanthanide's 4f shell in the core, it uses pslibrary's PAW files with an added f projector. That projector was set by agreement with VASP, so a repeat in VASP isn't wholly independent. "}, "run_times": ["melt and quench of 2 cells with the learned potential PET-MAD, 64 runs (171 atoms): 2,297 to 5,352 s each on 4 vCPUs (AMD EPYC, Intel Xeon).", "r²SCAN relaxation in our DFT code, 128 runs (171 atoms): 134 to 730 s each on 16 vCPUs (AMD EPYC, Intel Xeon).", "HSE06 single point in our DFT code, 4 runs (171 atoms): 404 to 484 s each on 16 vCPUs (AMD EPYC)."]}